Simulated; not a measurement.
{"material": "amorphous Ti₇₂Ta₁₄Te₁₄ oxide", "family": "optical oxide films and glasses", "design": {"base": "Ti", "second": "Ta", "second_percent": 14, "third": "Te", "third_percent": 14, "fourth": null, "fourth_percent": 0}, "nominal_atomic_percent": {"O": 67.43, "Ta": 4.56, "Te": 4.56, "Ti": 23.45}, "method": "One cell of this glass, which learned potentials quenched from the melt and DFT then relaxed. One cell's values scatter about the glass's. Springs kept the hot anions from pairing. So fast a quench leaves more disorder than a real glass has, and the composition may really crystallise or unmix. VASP then calculated the cells in r²SCAN+rVV10 at one k-point, without spin. A cell counts as relaxed if no force is over 0.15 eV/Å. A learned potential proposes how the ions follow a strain or a field, and directions in which it slides are pinned. That can leave one cell's modulus a fifth too high. The moduli are Voigt's averages, an upper bound. Neighbours are counted within 1.32 times the cation's usual distance to its three nearest anions, and their means are over the cations. The mean bond length averages each kind of bond's median. The formation energy is from the elements' crystals and molecules, whose runs had their own cutoff and k-meshes, with no correction. The electrons' responses are plain r²SCAN's. The spectrum is of independent electrons on a finer mesh, with the empty bands raised by HSE06's shift. Tauc's line is fitted where α is 30,000 to 200,000 per cm, and no gap is given where it ends well below the cells' lowest transitions. The index is at 633 nm, from ε∞ in a finite field, with that spectrum's dispersion.", "check_against_measurements": {"summary": "Against measurements on dense films and bulk glasses of oxides and oxynitrides, this method's mean error, and its root-mean-square error in a change, were: density 1% low and 5% (45 cases); Young's modulus 18% low and 21% (29 cases); index 1% high and 3% (34 cases); dielectric constant κ 3% low and 37% (76 cases); Tauc gap 13% low and 23% (31 cases, and 1 with no value). Over amorphous materials of all sorts, they were 1% high and 2% for 50 bond lengths, and 1% high and 13% for 53 coordination numbers. No formation energy or thermal conductivity was compared.", "properties": {"density": {"bar": "met", "least_change_taken_as_resolved": "12%"}, "Young's modulus": {"bar": "missed, with an error in a change of 21% (23% among films), against a bar of 11% and 64% for predicting no change", "least_change_taken_as_resolved": "26%"}, "refractive index": {"bar": "missed, with an error in a change of 4.1% among films, against a bar of 3.5% and 19% for predicting no change", "least_change_taken_as_resolved": "7%"}, "dielectric constant κ": {"bar": "missed, with an error in a change of 37% (45% among films), against a bar of 15% and 90% for predicting no change", "least_change_taken_as_resolved": "57%"}, "Tauc gap": {"bar": "missed, with an error in a change of 23%, against a bar of 9% and 39% for predicting no change", "least_change_taken_as_resolved": "26%"}, "mean bond length": {"bar": "missed, with an error in a change of 2.7% among films, against a bar of 2% and 22% for predicting no change", "least_change_taken_as_resolved": "4%"}, "mean coordination number": {"bar": "missed, with an error in a change of 13% (15% among films), against a bar of 10% and 69% for predicting no change", "least_change_taken_as_resolved": "17%"}}}, "atoms_in_the_cell": {"O": 67, "Ta": 6, "Te": 3, "Ti": 23}, "density_g_per_cm3": 4.916, "youngs_modulus_gpa": 117.053, "mean_coordination": 5.531, "mean_bond_length_angstrom": 1.955, "formation_energy_ev_per_atom": -3.044, "static_dielectric_constant": 26.322, "refractive_index": 2.316, "tauc_gap_ev": 3.938, "bulk_modulus_gpa": 94.815, "shear_modulus_gpa": 45.22, "electronic_dielectric_constant": 5.053, "hse06_gap_between_levels_at_gamma_ev": 3.917, "failures": [], "structure_from_the_learned_potential": {"cubic_cell_side_angstrom": 10.7, "positions_angstrom": {"O": [[8.658, 1.073, 7.719], [6.886, 0.681, 1.078], [9.92, 2.969, 0.71], [5.313, 9.922, 7.682], [4.218, 10.583, 5.167], [6.797, 7.528, 0.029], [8.322, 5.242, 0.668], [9.272, 8.35, 10.194], [9.527, 0.242, 0.947], [9.329, 3.643, 7.945], [10.494, 5.044, 9.697], [7.865, 10.569, 3.437], [5.633, 4.83, 0.583], [10.609, 8.692, 1.917], [7.895, 6.69, 5.677], [1.396, 1.019, 2.747], [2.841, 8.796, 8.46], [0.485, 6.392, 6.188], [9.843, 5.512, 3.87], [2.664, 4.968, 4.953], [0.089, 6.089, 1.441], [6.387, 8.716, 4.483], [1.254, 6.895, 3.636], [3.681, 6.123, 7.322], [10.646, 10.479, 9.147], [1.178, 3.756, 3.265], [6.845, 0.412, 6.113], [9.603, 0.577, 5.441], [4.559, 9.214, 0.227], [3.51, 4.681, 2.258], [4.27, 3.818, 9.425], [6.68, 7.202, 8.121], [0.47, 8.907, 6.864], [2.008, 2.899, 0.747], [4.925, 3.842, 4.468], [8.073, 7.319, 2.616], [4.955, 10.571, 2.728], [2.671, 5.242, 10.414], [7.221, 9.995, 9.393], [3.76, 2.08, 2.651], [8.744, 8.99, 7.37], [9.758, 8.237, 4.561], [9.625, 1.879, 2.942], [2.953, 0.788, 7.46], [1.44, 3.644, 8.069], [0.068, 3.889, 5.928], [2.491, 9.448, 3.254], [7.198, 2.858, 2.3], [1.792, 10.186, 0.302], [9.244, 6.282, 7.741], [5.998, 1.978, 8.45], [8.142, 3.123, 5.304], [1.032, 7.993, 10.067], [0.447, 1.476, 6.999], [6.161, 4.731, 6.569], [7.74, 2.589, 10.384], [6.844, 5.207, 3.262], [1.471, 6.149, 8.41], [5.102, 6.532, 4.891], [2.593, 7.521, 1.181], [7.237, 4.624, 9.061], [3.616, 3.556, 6.949], [2.57, 1.967, 4.919], [6.032, 1.755, 3.984], [3.0, 8.357, 5.971], [5.025, 2.414, 0.498], [5.511, 7.342, 2.229]], "Ta": [[10.557, 9.575, 0.211], [6.12, 10.565, 4.528], [10.156, 10.535, 7.403], [9.912, 7.182, 2.896], [2.978, 4.723, 8.391], [1.035, 6.197, 10.588]], "Te": [[2.938, 7.623, 3.096], [9.73, 0.067, 3.632], [6.128, 8.888, 1.25]], "Ti": [[8.419, 1.77, 1.27], [6.818, 3.472, 4.066], [6.735, 5.88, 1.388], [2.802, 8.887, 10.434], [5.664, 1.565, 2.036], [1.94, 7.705, 7.182], [2.229, 2.214, 6.727], [0.732, 5.104, 4.601], [0.673, 2.532, 1.986], [4.531, 5.137, 5.865], [6.773, 0.456, 7.962], [3.619, 3.727, 0.708], [8.906, 4.096, 10.168], [9.527, 7.619, 6.271], [10.695, 4.991, 7.617], [7.78, 8.351, 9.152], [9.406, 2.538, 6.478], [6.077, 3.289, 9.714], [7.369, 5.741, 7.485], [3.761, 9.907, 6.949], [3.217, 3.632, 3.725], [3.072, 0.558, 3.55], [6.729, 6.954, 4.217]]}}, "structure_relaxed_by_dft": {"cubic_cell_side_angstrom": 10.714, "positions_angstrom": {"O": [[8.678, 1.061, 7.752], [6.942, 0.704, 1.104], [9.943, 3.023, 0.747], [5.304, 9.961, 7.686], [4.231, 10.622, 5.172], [6.8, 7.556, 0.041], [8.316, 5.274, 0.678], [9.283, 8.396, 10.16], [9.584, 0.305, 0.897], [9.352, 3.637, 7.993], [10.501, 5.08, 9.71], [7.888, 10.538, 3.466], [5.616, 4.859, 0.587], [10.565, 8.715, 1.89], [7.899, 6.681, 5.688], [1.425, 1.001, 2.767], [2.839, 8.798, 8.455], [0.523, 6.387, 6.206], [9.856, 5.498, 3.861], [2.662, 4.965, 4.934], [0.059, 6.109, 1.422], [6.383, 8.717, 4.548], [1.241, 6.909, 3.626], [3.624, 6.15, 7.293], [0.004, 10.505, 9.129], [1.173, 3.736, 3.278], [6.869, 0.412, 6.129], [9.592, 0.574, 5.453], [4.555, 9.184, 0.233], [3.516, 4.656, 2.274], [4.3, 3.817, 9.416], [6.684, 7.211, 8.122], [0.462, 8.892, 6.881], [2.046, 2.883, 0.792], [4.917, 3.827, 4.498], [8.072, 7.325, 2.659], [5.008, 10.572, 2.732], [2.671, 5.218, 10.414], [7.21, 10.013, 9.405], [3.802, 2.039, 2.701], [8.757, 9.001, 7.362], [9.778, 8.224, 4.575], [9.636, 1.853, 2.97], [2.922, 0.779, 7.447], [1.435, 3.653, 8.098], [0.048, 3.908, 5.951], [2.576, 9.398, 3.202], [7.214, 2.896, 2.312], [1.811, 10.191, 0.311], [9.255, 6.272, 7.721], [6.041, 1.999, 8.446], [8.122, 3.161, 5.361], [1.02, 8.031, 10.064], [0.426, 1.495, 6.989], [6.117, 4.765, 6.606], [7.765, 2.621, 10.415], [6.815, 5.219, 3.267], [1.473, 6.16, 8.452], [5.077, 6.527, 4.854], [2.558, 7.482, 1.148], [7.265, 4.64, 9.067], [3.595, 3.568, 6.944], [2.562, 1.967, 4.935], [6.08, 1.756, 3.999], [2.998, 8.393, 5.951], [5.048, 2.44, 0.512], [5.514, 7.385, 2.238]], "Ta": [[10.577, 9.618, 0.176], [6.146, 10.577, 4.537], [10.172, 10.536, 7.393], [9.929, 7.188, 2.888], [2.983, 4.728, 8.396], [1.056, 6.232, 10.603]], "Te": [[2.944, 7.564, 3.058], [9.74, 0.052, 3.66], [6.128, 8.916, 1.258]], "Ti": [[8.449, 1.808, 1.288], [6.815, 3.493, 4.098], [6.738, 5.883, 1.403], [2.806, 8.897, 10.422], [5.699, 1.582, 2.049], [1.962, 7.69, 7.162], [2.206, 2.224, 6.736], [0.722, 5.096, 4.604], [0.692, 2.514, 1.989], [4.501, 5.165, 5.848], [6.799, 0.462, 7.97], [3.646, 3.759, 0.697], [8.931, 4.125, 10.194], [9.557, 7.629, 6.292], [0.0, 5.01, 7.648], [7.754, 8.358, 9.183], [9.412, 2.559, 6.515], [6.101, 3.298, 9.715], [7.364, 5.743, 7.481], [3.755, 9.924, 6.949], [3.215, 3.591, 3.744], [3.09, 0.519, 3.554], [6.741, 6.975, 4.243]]}}, "run_times": ["melt and quench on the learned potential PET-MAD-S 1.6 (with VASP's single points, to correct its pressure), 6 runs (98 to 101 atoms): 5,532 to 7,278 s each on 4 vCPUs (AMD EPYC).", "r²SCAN+rVV10 relaxation in VASP, 6 runs (98 to 101 atoms): 608 to 3,008 s each on 16 vCPUs (AMD EPYC).", "r²SCAN response to a field in VASP, 4 runs (98 to 101 atoms): 1,251 to 1,910 s each on 16 vCPUs (AMD EPYC, Intel Xeon).", "r²SCAN+rVV10 force constants in VASP, 4 runs (98 to 101 atoms): 485 to 988 s each on 16 vCPUs (AMD EPYC, Intel Xeon).", "r²SCAN+rVV10 elastic constants in VASP, 4 runs (98 to 101 atoms): 881 to 1,637 s each on 16 vCPUs (AMD EPYC, Intel Xeon).", "HSE06 levels in VASP, 4 runs (98 to 101 atoms): 207 to 288 s each on 16 vCPUs (AMD EPYC, Intel Xeon).", "r²SCAN optical spectrum in VASP, 4 runs (98 to 101 atoms): 610 to 878 s each on 16 vCPUs (AMD EPYC).", "r²SCAN+rVV10 elastic constants in VASP, with no result, 2 runs: 898 to 1,762 s each on 16 vCPUs (AMD EPYC)."]}